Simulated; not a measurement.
{"formula": "ZrS", "space_group": "P6_3/mmc", "property": "optical response and colour of a metal", "method": {"name": "r²SCAN", "program": "dft", "known_error": "In our tests on 21 metals, its reflectance near 633 nm missed the measured one by 4 percentage points in the median, but by 19 to 28 in copper, TiN and AuAl₂, and in an earlier test by 38 in VN."}, "notes": ["The spectrum is that of independent particles, without local fields or spin–orbit coupling. The free electrons' damping isn't calculated, but taken as 0.1 eV. The transitions between bands are smeared by 0.1 eV, and their lifetimes, which would smooth peaks and dips, are left out.", "A reflectance is a flat surface's at normal incidence, and the colour is that of its mirror reflection in daylight. They and ε are means over polarisations. The film is free-standing and has that mean ε, and the sunlight is AM1.5G. The sphere is far smaller than the wavelength, and a value for a range is a mean over photon energy.", "The lowest plasmon is taken as the first energy at which ε₁ rises through zero with an ε₂ under 2, or under 5 if that zero is sharp. The strongest peak of energy loss can lie far higher. Over 8 eV ε₁ often grazes zero, so the plasmon can be many eV wide, and another zero could have counted. Its energy hasn't been tested against measurement."], "structure": {"cell": {"a": 3.403, "c": 7.069}, "sites": [["Zr", "2a", 0, 0, 0], ["S", "2c", "1/3", "2/3", 0.25]], "relaxed_in": "r²SCAN", "starting_structure": "a guess, made by putting other elements into a known structure and scaling its cell"}, "values": {"unscreened_plasma_energy_of_free_electrons_eV": 3.76, "polarisation_of_plasmon_and_onset": "none, as they are those of the mean ε", "lowest_plasmon_eV": 20.32, "interband_onset_eV": null, "reflectance_percent": {"450 nm": 50, "550 nm": 51, "633 nm": 54, "650 nm": 55}, "permittivity_at_633_nm": {"ε1": -2.6, "ε2": 18}, "interband_ε2": {"0.5 eV": 48, "0.75 eV": 40, "1 eV": 34, "1.25 eV": 28, "1.5 eV": 24, "2 eV": 17, "3 eV": 8.6, "5 eV": 6.1}, "plasmonic_quality_−ε1/ε2_at_633_nm": 0.14, "colour_CIELAB": {"L*": 77, "a*": 0, "b*": 2, "C*": 2}, "sunlight_absorbed_by_an_opaque_piece_percent": 44, "daylight_through_a_10_nm_film_percent": 27, "width_of_hyperbolic_range_eV": 0.0, "absorption_of_a_small_sphere_in_water_um2_per_um3": {"400 to 700 nm": 19, "700 to 1350 nm": 5.7}, "mean_interband_ε2_from_800_to_2500_nm": 34}, "ground_state": {"method": "r²SCAN", "program": "dft", "energy_above_hull_meV_per_atom": 104, "magnetic_order": "none"}, "notes_on_the_results": {"notes": ["The mean ε₁ first rises through zero at 3.15 eV, but with an ε₂ of 8.1 that is too damped to count as a plasmon. The lowest zero that is sharp, or has little loss, is the plasmon at 20.32 eV.", "Up to 8 eV, the mean ε₂ of the transitions between bands has a local peak of 9.1 at 6.8 eV. It is already over 1 at 0.3 eV, the lowest energy that is looked at, so no onset is given. A clear window, in which it stays under 1 just above the plasmon, is looked for only where the plasmon lies under 5 eV.", "At 633 nm, by axis, ε is −3.7 + 21i across c and −0.34 + 13i along c. Depending on the polarisation, it reflects 58% across c and 47% along c, a contrast of 11 points.", "Between 0.5 and 5 eV, a small sphere of it in water absorbs with its most prominent peak at 4.40 eV, where its cross-section for each volume is 51 μm² per μm³ and ε is −0.06 + 5.0i for the polarisation that absorbs most. The sphere's plasmon needs ε₁ near −3.5 and a small ε₂.", "From 2.05 eV to 4.41 eV, ε₁ is negative for one polarisation and positive for another, and that is the widest of several such stretches. But to count as hyperbolic it has to be larger in size than ε₂ in both, and no such range is 0.05 eV wide. Within that stretch it comes nearest at 2.88 eV, where ε is −4.1 + 9.2i across c and 3.6 + 8.1i along c.", "The remaining notes are on the crystal's structure and ground state.", "The crystal's relaxation began in space group Pnma with 8 atoms in the primitive cell, and ended within 0.03 Å of the higher symmetry of space group P6_3/mmc.", "The crystal lies 104 meV per atom above another structure of this formula, one built by analogy with a form of HfS, in space group P-6m2."]}, "run_times": {"this_property": ["r²SCAN single point with independent-particle optics (4 atoms, 1,014 k-points, 52 bands, k·p interpolation between the k-points): 28 s on 4 vCPUs (AMD EPYC)."]}}